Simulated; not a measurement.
{"formula": "VCoPt2", "space_group": "P4/mmm", "property": "plasma frequency and Fermi velocity", "method": {"name": "r²SCAN", "program": "The DFT code and BoltzTraP2 26.3.1", "known_error": "In our tests on 28 metals, its plasma frequencies missed the measured ones by 13% in the median and were mostly too high, most of all in the magnets Fe and FeSn, at 1.7 and 2.6 times the measured."}, "notes": ["BoltzTraP2 interpolated the bands from 322 irreducible k-points. The sums over the Fermi surface are at 300 K, without spin–orbit coupling. The plasma frequency is Drude's, unscreened. All electrons are taken to have one mean free path λ, which isn't calculated. Correlations that make electrons heavier are left out.", "These are the figures of the magnetic order that is given, and can change much with that order.", "The remaining notes are on the crystal's structure and ground state.", "r²SCAN puts the magnetic metals Cr, Fe and Co too low in energy beside many of their compounds, so one that has been made can seem unstable, most of all where that element is among its competing phases.", "r²SCAN can give a metal moments that are too large, or that the real one lacks, and can choose the wrong order."], "values": {"plasma_frequency_eV": 4.46, "rms_fermi_velocity_1e5_m_per_s": 3.9, "resistivity_times_mean_free_path_1e-16_ohm_m2": 10.6, "lowest_plasma_frequency_eV": 4.14, "highest_plasma_frequency_eV": 4.61, "resistivity_times_mean_free_path_along_best_axis_1e-16_ohm_m2": 10.3, "resistivity_times_mean_free_path_along_worst_axis_1e-16_ohm_m2": 11.4, "spin_polarisation_of_current_percent": 46}, "structure": {"cell": {"a": 3.82, "c": 3.778}, "sites": [["V", "1a", 0, 0, 0], ["Co", "1c", 0.5, 0.5, 0], ["Pt", "2e", 0, 0.5, 0.5]], "relaxed_in": "r²SCAN", "starting_structure": "a calculated one from the Alexandria database"}, "ground_state": {"method": "r²SCAN", "program": "dft", "energy_above_hull_meV_per_atom": 30, "magnetic_order": "ferrimagnetic"}, "notes_on_the_results": {"notes": ["The plasma frequency is 4.61 eV in the ab plane and 4.14 along c, with a root mean square of 4.46.", "The resistivity times λ is 10.3 × 10⁻¹⁶ Ω m² in the ab plane and 11.4 along c, with a harmonic mean of 10.6.", "The mean plasma frequency is 3.80 eV for the majority spin and 2.33 eV for the minority spin, which add in squares. In these sums the two spins have 0.61 and 0.08 states per eV and atom, with root-mean-square velocities of 3.53 and 6.09 × 10⁵ m/s. With one relaxation time, the current's spin polarisation is 46%, in favour of the majority spin."]}, "run_times": {"this_property": ["r²SCAN single point with band energies, 3 runs (4 atoms, 3,744 k-points, spin-polarised): from 13 s (bands at 135 k-points) to 15 s (bands at 320 k-points) on 16 vCPUs (AMD EPYC), summing to 41 s.", "BoltzTraP2, band interpolation and Boltzmann transport, 2 runs (4 atoms, 13 bands): 18 s (322 irreducible k-points) and 22 s (135 irreducible k-points) on 4 vCPUs (AMD EPYC).", "Together these used 14 vCPU-minutes."]}}